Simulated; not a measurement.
{"material": "amorphous In₅₄Zn₃₉Ga₇ oxide", "family": "amorphous oxide semiconductors", "design": {"base": "In", "second": "Zn", "second_percent": 39, "third": "Ga", "third_percent": 7, "fourth": null, "fourth_percent": 0}, "nominal_atomic_percent": {"Ga": 3.04, "In": 23.43, "O": 56.62, "Zn": 16.92}, "method": "One cell of this glass, which learned potentials quenched from the melt and DFT then relaxed. One cell's values scatter about the glass's. Springs kept the hot anions from pairing. So fast a quench leaves more disorder than a real glass has, and the composition may really crystallise or unmix. VASP then calculated the cells in r²SCAN+rVV10 at one k-point, without spin. A cell counts as relaxed if no force is over 0.15 eV/Å. A learned potential proposes how the ions follow a strain or a field, and directions in which it slides are pinned. That can leave one cell's modulus a fifth too high. The moduli are Voigt's averages, an upper bound. Neighbours are counted within 1.32 times the cation's usual distance to its three nearest anions, and their means are over the cations. The mean bond length averages each kind of bond's median. The formation energy is from the elements' crystals and molecules, whose runs had their own cutoff and k-meshes, with no correction. The electrons' responses are plain r²SCAN's. ε∞ is from our DFT code, by perturbation theory on a 3×3×3 mesh, with the cells as VASP had relaxed them. The ions' part of κ is VASP's, with Born charges from a finite field at one k-point. The spectrum is VASP's, of independent electrons on a 3×3×3 mesh, with the empty bands raised by HSE06's shift. Tauc's line is fitted where α is 30,000 to 200,000 per cm, and no gap is given where it ends well below the cells' lowest transitions. The index is at 633 nm, from our DFT code's ε∞, with that spectrum's dispersion.", "check_against_measurements": {"summary": "Against measurements on dense films and bulk glasses of oxides and oxynitrides, this method's mean error, and its root-mean-square error in a change, were: density 1% low and 5% (45 cases); Young's modulus 18% low and 21% (29 cases); index 1% high and 3% (34 cases); dielectric constant κ 3% low and 37% (76 cases); Tauc gap 13% low and 23% (31 cases, and 1 with no value). Over amorphous materials of all sorts, they were 1% high and 2% for 50 bond lengths, and 1% high and 13% for 53 coordination numbers. No formation energy or thermal conductivity was compared. Those cases had ε∞ from VASP's finite field at one k-point, so the index and κ with our DFT code's ε∞ haven't been compared with measurements.", "properties": {"density": {"bar": "met", "least_change_taken_as_resolved": "12%"}, "Young's modulus": {"bar": "missed, with an error in a change of 21% (23% among films), against a bar of 11% and 64% for predicting no change", "least_change_taken_as_resolved": "26%"}, "refractive index": {"bar": "missed, with an error in a change of 4.1% among films, against a bar of 3.5% and 19% for predicting no change", "least_change_taken_as_resolved": "7%"}, "dielectric constant κ": {"bar": "missed, with an error in a change of 37% (45% among films), against a bar of 15% and 90% for predicting no change", "least_change_taken_as_resolved": "57%"}, "mean bond length": {"bar": "missed, with an error in a change of 2.7% among films, against a bar of 2% and 22% for predicting no change", "least_change_taken_as_resolved": "4%"}, "mean coordination number": {"bar": "missed, with an error in a change of 13% (15% among films), against a bar of 10% and 69% for predicting no change", "least_change_taken_as_resolved": "17%"}}}, "atoms_in_the_cell": {"Ga": 3, "In": 23, "O": 56, "Zn": 17}, "density_g_per_cm3": 6.427, "youngs_modulus_gpa": 106.546, "mean_coordination": 4.977, "mean_bond_length_angstrom": 2.088, "formation_energy_ev_per_atom": -1.725, "static_dielectric_constant": 16.421, "refractive_index": 2.195, "bulk_modulus_gpa": 118.59, "shear_modulus_gpa": 39.454, "electronic_dielectric_constant": 4.475, "hse06_gap_between_levels_at_gamma_ev": 2.129, "failures": [], "structure_from_the_learned_potential": {"cubic_cell_side_angstrom": 10.811, "positions_angstrom": {"Ga": [[6.285, 6.538, 4.405], [6.257, 0.658, 8.16], [3.137, 10.052, 7.436]], "In": [[8.197, 6.974, 1.503], [1.071, 7.663, 6.211], [6.683, 3.747, 6.504], [4.598, 5.959, 7.383], [3.212, 10.645, 3.976], [1.404, 4.795, 7.817], [3.275, 4.772, 4.223], [5.585, 1.947, 3.52], [8.47, 9.942, 10.387], [3.586, 2.575, 6.62], [10.185, 0.322, 2.962], [4.554, 7.563, 1.484], [8.428, 3.812, 3.625], [9.039, 6.003, 6.23], [7.943, 4.44, 9.48], [0.49, 2.789, 4.759], [5.394, 4.641, 1.466], [6.183, 9.26, 5.986], [7.385, 1.915, 0.663], [2.152, 1.951, 9.478], [1.706, 5.104, 0.738], [0.117, 5.72, 3.49], [9.646, 2.081, 8.164]], "O": [[7.196, 2.446, 4.885], [0.839, 0.534, 10.272], [8.565, 10.362, 4.045], [6.833, 0.563, 9.875], [4.691, 4.419, 5.868], [2.558, 6.514, 7.247], [7.892, 8.988, 1.302], [2.339, 0.919, 7.381], [6.91, 3.326, 2.287], [1.166, 0.725, 4.338], [7.303, 8.713, 9.027], [3.332, 3.799, 8.426], [1.555, 4.07, 3.129], [10.269, 7.271, 4.813], [3.652, 5.742, 0.848], [5.497, 10.023, 4.206], [9.222, 0.685, 1.035], [1.981, 3.781, 5.878], [9.92, 2.364, 3.183], [4.039, 1.466, 10.099], [6.119, 0.704, 1.903], [9.426, 0.058, 8.657], [8.638, 6.252, 10.193], [4.67, 7.253, 9.039], [8.542, 3.792, 7.536], [0.603, 3.048, 8.571], [7.393, 5.259, 5.118], [4.189, 3.416, 2.744], [8.005, 8.06, 6.273], [3.073, 0.736, 2.127], [10.066, 1.569, 6.146], [6.258, 3.631, 10.543], [2.24, 9.134, 8.721], [6.271, 6.491, 0.75], [8.974, 2.779, 10.201], [1.432, 3.053, 0.522], [10.588, 6.315, 7.546], [4.903, 6.068, 3.282], [10.791, 9.353, 6.853], [9.107, 5.405, 2.431], [0.423, 9.476, 2.362], [3.389, 8.635, 2.94], [0.751, 6.636, 1.72], [7.334, 7.701, 3.486], [10.018, 4.495, 4.991], [2.756, 9.304, 5.739], [6.501, 5.375, 8.1], [4.983, 10.077, 7.708], [4.105, 1.515, 4.932], [1.343, 6.022, 9.705], [5.217, 7.348, 5.761], [10.345, 8.725, 10.141], [2.074, 6.623, 4.446], [5.592, 2.295, 7.648], [7.371, 0.024, 6.806], [4.583, 9.252, 0.329]], "Zn": [[2.721, 7.33, 9.193], [8.865, 8.515, 4.5], [0.619, 9.814, 0.562], [6.888, 9.825, 2.772], [6.693, 6.913, 9.546], [1.616, 8.026, 2.648], [3.662, 7.802, 4.684], [8.731, 9.386, 7.513], [8.353, 0.966, 5.387], [0.42, 9.917, 8.784], [2.484, 2.517, 2.127], [5.374, 9.097, 9.45], [0.683, 0.177, 6.132], [10.37, 6.887, 9.539], [10.53, 2.03, 0.356], [4.411, 0.296, 0.803], [4.862, 3.076, 9.407]]}}, "structure_relaxed_by_dft": {"cubic_cell_side_angstrom": 10.787, "positions_angstrom": {"Ga": [[6.274, 6.533, 4.396], [6.228, 0.663, 8.155], [3.116, 10.022, 7.415]], "In": [[8.196, 6.965, 1.484], [1.074, 7.649, 6.193], [6.664, 3.74, 6.482], [4.582, 5.948, 7.374], [3.206, 10.606, 3.967], [1.39, 4.788, 7.805], [3.266, 4.764, 4.211], [5.562, 1.925, 3.516], [8.451, 9.928, 10.355], [3.573, 2.571, 6.608], [10.16, 0.323, 2.96], [4.541, 7.542, 1.47], [8.404, 3.801, 3.625], [9.01, 5.997, 6.221], [7.927, 4.431, 9.454], [0.489, 2.788, 4.746], [5.386, 4.63, 1.469], [6.169, 9.24, 5.98], [7.387, 1.92, 0.677], [2.148, 1.942, 9.454], [1.688, 5.082, 0.754], [0.107, 5.716, 3.481], [9.617, 2.077, 8.144]], "O": [[7.172, 2.437, 4.872], [0.857, 0.517, 10.258], [8.537, 10.342, 4.036], [6.83, 0.577, 9.867], [4.676, 4.412, 5.854], [2.549, 6.501, 7.228], [7.875, 8.97, 1.282], [2.313, 0.917, 7.366], [6.893, 3.32, 2.283], [1.173, 0.734, 4.317], [7.285, 8.699, 8.991], [3.314, 3.791, 8.416], [1.546, 4.071, 3.1], [10.246, 7.258, 4.805], [3.637, 5.718, 0.841], [5.467, 9.988, 4.195], [9.208, 0.678, 1.04], [1.973, 3.782, 5.863], [9.898, 2.368, 3.17], [4.047, 1.444, 10.031], [6.116, 0.703, 1.898], [9.41, 0.065, 8.637], [8.63, 6.232, 10.178], [4.651, 7.229, 9.031], [8.52, 3.776, 7.514], [0.599, 3.035, 8.546], [7.376, 5.239, 5.1], [4.182, 3.407, 2.752], [7.976, 8.023, 6.255], [3.103, 0.734, 2.128], [10.048, 1.572, 6.128], [6.25, 3.63, 10.524], [2.22, 9.098, 8.702], [6.261, 6.475, 0.756], [8.964, 2.783, 10.187], [1.444, 3.029, 0.513], [10.562, 6.308, 7.533], [4.879, 6.064, 3.277], [10.761, 9.327, 6.831], [9.078, 5.39, 2.425], [0.427, 9.449, 2.389], [3.392, 8.621, 2.925], [0.723, 6.636, 1.7], [7.315, 7.698, 3.464], [9.994, 4.489, 4.989], [2.734, 9.268, 5.717], [6.501, 5.377, 8.071], [4.963, 10.055, 7.681], [4.088, 1.499, 4.934], [1.333, 5.985, 9.692], [5.206, 7.332, 5.766], [10.319, 8.712, 10.13], [2.064, 6.609, 4.427], [5.576, 2.304, 7.628], [7.352, 0.024, 6.798], [4.566, 9.229, 0.323]], "Zn": [[2.703, 7.303, 9.199], [8.851, 8.502, 4.484], [0.629, 9.774, 0.578], [6.865, 9.788, 2.755], [6.683, 6.899, 9.523], [1.619, 7.994, 2.659], [3.672, 7.772, 4.658], [8.725, 9.362, 7.482], [8.334, 0.963, 5.385], [0.417, 9.903, 8.762], [2.485, 2.503, 2.126], [5.354, 9.071, 9.418], [0.681, 0.179, 6.115], [10.355, 6.881, 9.518], [10.517, 2.022, 0.364], [4.422, 0.303, 0.779], [4.855, 3.091, 9.389]]}}, "run_times": ["r²SCAN response to a field in our DFT code, 4 runs (97 to 99 atoms): 28 to 31 s each on one H100."]}